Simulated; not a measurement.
{"formula": "Pd2CuAu", "space_group": "R3m", "property": "relaxed structure and formation energy", "method": {"name": "r²SCAN", "program": "dft", "known_error": "On alloys and other crystals with few anions or none in our tests, it missed measured formation enthalpies by 0.05 eV per atom and volumes by 1.5% on average. Its competing phases and elements may have used any of our builds. Put on one zero, their energies agreed within 0.13 meV per atom in nine of ten, but about one magnetic run in fifty ended in another state."}, "notes": ["A learned potential took the relaxation's first steps, and DFT finished it. No distortion of lower symmetry was looked for, except any that an order of spins or orbitals brings, so the crystal may be unstable against one.", "The values with spin–orbit coupling rest on a further run, with no atom moved. All the others leave it out.", "The hull is built from a list of measured and predicted phases of these elements, in the same method. Most of those were relaxed by a learned potential and then loosely by DFT, which in a few left the potential's cell as it was.", "In our tests the cohesive energies of 22 transition metals missed by 0.4 eV per atom on average, and a compound carries its elements' errors in proportion.", "The states at the Fermi level are averaged over about 0.1 eV.", "A label such as Pd1 counts that element's sites, in the structure's order.", "The formation energy is relative to fcc Pd (ferromagnetic in r²SCAN, unlike the real metal; the moments lower that metal by about 10 meV per Pd atom), fcc Cu and fcc Au."], "values": {"formation_energy_eV_per_atom": -0.061, "energy_above_hull_meV_per_atom": 56, "cohesive_energy_eV_per_atom": 3.94, "band_gap_eV": 0.0, "states_at_fermi_level_per_eV_per_atom": 0.53, "unenhanced_sommerfeld_coefficient_mJ_per_K2_per_mol_of_atoms": 1.25, "density_g_per_cm3": 13.22, "volume_Å3_per_atom": 14.86, "magnetic_order": "none", "formation_energy_with_spin_orbit_eV_per_atom": -0.066, "band_gap_with_spin_orbit_eV": 0.0, "states_at_fermi_level_with_spin_orbit_per_eV_per_atom": 0.53, "dimensions_of_bonding": 3, "is_polar": true, "nearest_neighbours_Å": {"Pd–Cu": 2.6, "Au–Au": 2.78}, "neighbours": {"Pd1": "3 Cu at 2.60 Å, 6 Pd at 2.78 Å and 3 Au at 2.89 Å [anticuboctahedron]", "Pd2": "3 Cu at 2.60 Å, 6 Pd at 2.78 Å and 3 Au at 2.88 Å [cuboctahedron]", "Cu": "6 Pd at 2.60 Å and 6 Cu at 2.78 Å [cuboctahedron]", "Au": "6 Au at 2.78 Å and 6 Pd (3 at 2.88 and 3 at 2.89 Å) [anticuboctahedron]"}, "lowest_mixture_of_other_formulas": [{"formula": "PdAu", "space_group": "I4_1/amd", "share_of_atoms": 0.5, "formation_energy_eV_per_atom": -0.111, "structure_is_from": "our own calculations"}, {"formula": "PdCu", "space_group": "Pm-3m", "share_of_atoms": 0.5, "formation_energy_eV_per_atom": -0.124, "structure_is_from": "the Materials Project"}], "energy_above_that_mixture_meV_per_atom": 56}, "structure": {"cell": {"a": 2.78, "c": 26.653}, "sites": [["Pd", "3a", 0, 0, 0], ["Pd", "3a", 0, 0, 0.1797], ["Cu", "3a", 0, 0, 0.5897], ["Au", "3a", 0, 0, 0.7568]], "relaxed_in": "r²SCAN", "before_relaxation": {"source": "a calculated one from the Alexandria database", "space_group": "R3m", "cell": {"a": 2.813, "c": 26.99}, "sites": [["Pd", "3a", 0, 0, 0], ["Pd", "3a", 0, 0, 0.1792], ["Cu", "3a", 0, 0, 0.5894], ["Au", "3a", 0, 0, 0.7565]]}}, "notes_on_the_results": {"notes": ["Another structure of this formula, one from Alexandria in space group P4/mmm, lies 44 meV per atom below the crystal. That structure has a formation energy of −0.105 eV per atom and 14.7 Å³ per atom, and is listed with 4 atoms in its primitive cell. On its own mesh of k-points, that structure's gap is zero in r²SCAN.", "No lower state came from starting with parallel spins."]}, "run_times": {"relaxation_and_ground_state": ["The learned potential PET-MAD, first guess at the structure, which DFT may not use (4 atoms): 11 s on 4 vCPUs (Intel Xeon).", "r²SCAN single point, 4 runs (4 atoms): from 12 s (169 k-points, spin-polarised) to 20 s (675 k-points, spin-polarised, light settings) on 4 vCPUs (Intel Xeon), summing to 57 s.", "r²SCAN relaxation (4 atoms, 675 k-points, 6 steps): 24 s on 4 vCPUs (Intel Xeon).", "r²SCAN relaxation (4 atoms, 3,456 k-points, 6 steps): 31 s on 16 vCPUs (Intel Xeon).", "r²SCAN single point with band energies (4 atoms, 784 k-points, bands at 338 k-points): 26 s on 4 vCPUs (Intel Xeon).", "r²SCAN single point with density of states (4 atoms, 2,646 k-points): 37 s on 4 vCPUs (Intel Xeon).", "r²SCAN+SOC single point with density of states (4 atoms, 2,646 k-points): 39 s on 16 vCPUs (Intel Xeon).", "Together these used 29 vCPU-minutes."]}}